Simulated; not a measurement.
{"material": "amorphous B₆₆H₃₄ at 1.306 g/cm³", "family": "covalent amorphous films", "design": {"base": "B", "second": "H", "second_percent": 34, "third": null, "third_percent": 0, "fourth": null, "fourth_percent": 0, "packing": 65}, "nominal_atomic_percent": {"B": 66.0, "H": 34.0}, "method": "Learned potentials (NEPs) cooled 6 melts of about 131 atoms (starting temperature 1900 to 2200 K) at 4.3 to 18 K/ps, at the design's density. Of several coolings of each, the amorphous one of lowest energy was annealed by the learned potential PET-MAD. The amorphous ones were 6 from NEP89. r²SCAN+rVV10 then relaxed each glass's atoms at 0 K. Springs hindered gas molecules from forming while it was hot, and where there is Si they also hinder any O from bonding to C or H. The density is an input. So fast a quench leaves far more dangling bonds than a real film has, and the composition may really crystallise or unmix. VASP then calculated the cells in r²SCAN+rVV10 at one k-point, without spin. A cell counts as relaxed if no force is over 0.15 eV/Å. A learned potential proposes how the ions follow a strain or a field, and directions in which it slides are pinned. That can leave one cell's modulus a fifth too high. The moduli are Voigt's averages, an upper bound. Neighbours are counted within 0.4 Å of the sum of their covalent radii but not across four-membered rings, and their means are over the atoms other than hydrogen. The mean bond length averages each kind of bond's median, and leaves out bonds to hydrogen. The formation energy is from the elements' crystals and molecules, whose runs had their own cutoff and k-meshes, with no correction. The electrons' responses are plain r²SCAN's. The spectrum is of independent electrons on a finer mesh, with the empty bands raised by HSE06's shift. The index is at 633 nm, from ε∞ in a finite field, with that spectrum's dispersion. A defect's absorption can pull a cell's index below √ε∞.", "check_against_measurements": {"summary": "Against measurements on deposited films, at their measured densities, this method's mean error, and its root-mean-square error in a change, were: Young's modulus 15% high and 31% (9 cases, and 4 with no value); index 31% high and 76% (10 cases, and 7 with no value); dielectric constant κ 4% low and 23% (13 cases, and 1 with no value). Over amorphous materials of all sorts, they were 1% high and 2% for 50 bond lengths, and 1% high and 13% for 53 coordination numbers. The index did no better than predicting no change. No formation energy or thermal conductivity was compared.", "properties": {"Young's modulus": {"bar": "missed, with an error in a change of 31%, against a bar of 22% and 143% for predicting no change", "least_change_taken_as_resolved": "37%"}, "dielectric constant κ": {"bar": "missed, with an error in a change of 23%, against a bar of 15% and 40% for predicting no change", "least_change_taken_as_resolved": "27%"}, "mean bond length": {"bar": "missed, with an error in a change of 2.7% among films, against a bar of 2% and 22% for predicting no change", "least_change_taken_as_resolved": "4%"}, "mean coordination number": {"bar": "missed, with an error in a change of 13% (15% among films), against a bar of 10% and 69% for predicting no change", "least_change_taken_as_resolved": "17%"}}, "failed": {"refractive index": "an error in a change of 76%, against a bar of 3.5% and 18% for predicting no change"}}, "caution": "Some of these results are doubtful; see the notes after them.", "density_g_per_cm3": {"mean": 1.306, "standard_error": 0.0, "cells": 4}, "youngs_modulus_gpa": {"mean": 55.569, "standard_error": 4.364, "cells": 3}, "refractive_index": {"mean": 2.22, "standard_error": 0.043, "cells": 3}, "static_dielectric_constant": {"mean": 6.635, "standard_error": 0.879, "cells": 2}, "mean_coordination": {"mean": 6.069, "standard_error": 0.041, "cells": 4}, "mean_bond_length_angstrom": {"mean": 1.793, "standard_error": 0.004, "cells": 4}, "formation_energy_ev_per_atom": {"mean": 0.045, "standard_error": 0.008, "cells": 4}, "pressure_gpa": {"mean": -1.834, "standard_error": 0.725, "cells": 4}, "reuss_lower_bound_on_youngs_modulus_gpa": 43.862, "neighbours": {"B": {"B": {"number": 5.52, "median_distance_angstrom": 1.793}, "H": {"number": 0.549, "median_distance_angstrom": 1.189}}, "H": {"B": {"number": 1.067, "median_distance_angstrom": 1.189}}}, "notes_on_the_results": {"remarks": ["At this density 2 of the 6 melts ended with a large hole, or with no network that runs through the cell in all three directions, and are left out.", "Cell 2 gave no ions' response. The learned potential, which proposes the ions' moves, kept sliding into other minima.", "Cell 2 gave no elastic constants. The learned potential, which proposes the ions' moves, kept sliding into other minima.", "HSE06's highest filled and lowest empty levels at Γ, which may be a defect's, lie 1.54, 0.84, 0.85 eV apart in the cells. It puts the six levels on each side of the gap 0.60 eV further apart, on average, than r²SCAN does.", "The cells' own indices are 2.307, 2.190, 2.172.", "These cells' mean spectrum absorbs at the index's wavelength (α is about 50,000 cm⁻¹), so that figure is the real part."]}, "run_times": ["melt and quenches on learned NEPs in LAMMPS, and an anneal on PET-MAD-S 1.6, 6 runs (130 to 132 atoms): 7,586 to 12,873 s each on 4 vCPUs (AMD EPYC).", "r²SCAN+rVV10 relaxation in VASP, 4 runs (130 to 132 atoms): 491 to 1,423 s each on 16 vCPUs (AMD EPYC, Intel Xeon).", "r²SCAN response to a field in VASP, 3 runs (130 to 132 atoms): 915 to 1,431 s each on 16 vCPUs (AMD EPYC).", "r²SCAN response to a field in VASP (again, by damped steps, as the Born charges had missed their sum rule), 3 runs (130 to 132 atoms): 2,163 to 4,409 s each on 16 vCPUs (AMD EPYC).", "r²SCAN+rVV10 force constants in VASP, with no result: 401 s on 16 vCPUs (AMD EPYC).", "r²SCAN+rVV10 elastic constants in VASP, with no result: 298 s on 16 vCPUs (Intel Xeon).", "HSE06 levels in VASP, 3 runs (130 to 132 atoms): 72 to 78 s each on 16 vCPUs (AMD EPYC, Intel Xeon).", "r²SCAN optical spectrum in VASP, 3 runs (130 to 132 atoms): 284 to 379 s each on 16 vCPUs (AMD EPYC).", "r²SCAN+rVV10 force constants in VASP, 2 runs (132 atoms): 1,042 to 1,216 s each on 16 vCPUs (AMD EPYC).", "r²SCAN+rVV10 elastic constants in VASP, 3 runs (130 to 132 atoms): 688 to 1,419 s each on 16 vCPUs (AMD EPYC, Intel Xeon)."]}